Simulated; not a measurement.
{"formula": "SrAu4Cd2", "space_group": "I4/mmm", "property": "electron–phonon coupling and superconductivity", "method": {"name": "Harmonic phonons and their coupling to the electrons by linear response in PBEsol, with spin–orbit coupling, and then the isotropic Eliashberg equations, with an assumed μ* of 0.13, the conventional value (arXiv:cond-mat/9604124), which we take at the phonons' root mean square energy", "program": "dft", "known_error": "In our tests on 11 heavy superconductors it gave 0.4 to 3.4 times the measured transition temperatures, and typically 0.8 times."}, "notes": ["The mesh of phonons stands for a supercell 11 Å wide. The electrons' smearing of 0.4 eV, with which the phonons were calculated, can hide a weak charge-density wave. For the sums over the Fermi surface, the phonons and their coupling were interpolated onto a much denser mesh.", "A transition temperature of zero means that none was found down to 0.1 K.", "It's in PBEsol since we don't run r²SCAN's linear response with spin–orbit coupling."], "caution": "Some of these results are doubtful; see the notes after them.", "values": {"electron_phonon_coupling_lambda": 0.25, "lambda_by_the_element_that_moves": {"Sr": 0.03, "Au": 0.16, "Cd": 0.06}, "three_lowest_branches_share_of_lambda_percent": 23, "most_strongly_coupled_share_of_the_zone_that_gives_half_of_lambda_percent": 45, "superconducting_temperature_K": 0.0, "superconducting_temperature_at_other_mu_star_K": {"0.10": 0, "0.16": 0}, "superconducting_temperature_anisotropic_K": 0.0, "sommerfeld_coefficient_with_phonon_enhancement_mJ_per_K2_per_mol_of_formula_units": 5.2, "states_of_both_spins_at_fermi_level_per_eV_per_atom": 0.25, "plasma_energy_eV": 4.8, "root_mean_square_fermi_speed_1e6_m_per_s": 0.85, "coupling_weighted_logarithmic_mean_phonon_energy_meV": 8.2, "coupling_weighted_root_mean_square_phonon_energy_meV": 9.9, "lambda_times_mean_square_phonon_energy_meV2": 24, "phonon_energy_below_which_half_of_lambda_lies_meV": 7.6, "highest_phonon_energy_meV": 24}, "structure": {"cell": {"a": 7.252, "c": 5.608}, "sites": [["Sr", "2a", 0, 0, 0], ["Au", "8h", 0.3058, 0.3058, 0], ["Cd", "4d", 0, 0.5, 0.25]], "relaxed_in": "r²SCAN", "starting_structure": "a calculated one from the Materials Cloud three-dimensional crystals database, as copied in the data set Massive Atomic Diversity"}, "ground_state": {"method": "r²SCAN", "program": "dft", "energy_above_hull_meV_per_atom": 0, "magnetic_order": "none"}, "notes_on_the_results": {"notes": ["The values aren't for the structure given, but for the one to which it relaxes again in PBEsol without spin–orbit coupling, where its volume is 3.2% smaller.", "With an eighth of the points on the mesh for the Fermi surface, λ comes out within 1%. The full mesh's density of states is within 3% of the converged one. The phonons' own mesh wasn't refined."]}, "run_times": {"this_property": ["PBEsol single point, 2 runs (7 atoms): 6 s (4×4×4 k-mesh) and 12 s (9×9×9 k-mesh) on 4 vCPUs (AMD EPYC).", "PBEsol relaxation (7 atoms, 256 k-points, 5 steps): 14 s on 4 vCPUs (AMD EPYC).", "PBEsol+SOC DFPT electron–phonon coupling with its ground state, Boltzmann resistivity and Eliashberg equations (7 atoms, 6×6×6 k-mesh, 2×2×2 q-mesh, 16×16×16 fine k- and q-mesh): 28 min on 60 vCPUs (Intel Xeon).", "Together these used 28 vCPU-hours."]}}